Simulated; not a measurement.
{"formula": "Ni2AgZn3", "space_group": "P4/mmm", "property": "orbital make-up of the electronic states", "method": {"name": "r²SCAN, with Löwdin's projections of the states", "program": "our DFT code", "known_error": "In our tests on 61 crystals, our DFT code and VASP agreed within 0.05 eV on a centre and 1 point on a share nine times in ten, but another choice of orbitals often changes a share by 10 to 60% of itself, and typically moves a centre by 0.1 eV, or by 0.3 for an early metal's d and 0.7 for a metal's p."}, "notes": ["Our DFT code projects the states on free atoms' orbitals, made orthogonal by Löwdin's method, and our own script averages over energy, so counts and shares are approximate.", "A shell's centre is the mean energy of the middle 80% of its filled states, over all its element's atoms, and its marks are the means around their 10% and 90% points. Its count includes its share of the bonds, so a formally empty shell has one too.", "In our tests against measurement (in arXiv:1505.05245 and arXiv:2007.11150), r²SCAN put the d states of Zn and Cd 1.6 to 3.2 eV too high.", "Energies are from the Fermi level, and states are counted down to −12 eV, or −17 for Zn 3d. A shell may have gaps between its marks, so its centre is a mean and needn't be a level. Weight in a distant band can pull a mark far out, and the centre too.", "Densities of states are of both spins, and are converged to about 5%, except beside narrow peaks and in dips. Those at the Fermi level are averaged over about 0.1 eV, so beside a steep edge they take in its tail."], "caution": "Some of these results are doubtful; see the notes after them.", "structure": {"cell": {"a": 2.736, "c": 10.342}, "sites": [["Ni", "2g", 0, 0, 0.3493], ["Ag", "1a", 0, 0, 0], ["Zn", "1d", 0.5, 0.5, 0.5], ["Zn", "2h", 0.5, 0.5, 0.1988]], "relaxed_in": "r²SCAN", "starting_structure": "a calculated one from the Alexandria database"}, "values": {"filled_shells": {"Ni 3d": {"electrons_per_atom": 9.1, "centre_eV": -1.88, "lower_mark_eV": -3.4, "upper_mark_eV": -1.0}, "Ag 4d": {"electrons_per_atom": 9.9, "centre_eV": -5.41, "lower_mark_eV": -7.0, "upper_mark_eV": -4.1}, "Zn 3d": {"electrons_per_atom": 10.0, "centre_eV": -7.59, "lower_mark_eV": -8.1, "upper_mark_eV": -6.9}}, "states_at_the_fermi_level_per_eV_per_atom": 0.34, "mean_states_per_eV_per_atom_in_ranges_from_the_fermi_level": {"−1.5 to 0 eV": 0.92, "−0.3 to 0 eV": 0.31, "0 to 0.3 eV": 0.42, "0 to 1.5 eV": 0.31}, "shares_at_the_fermi_level_percent": {"Ni 3d": 45, "Ag 4d": 2, "Zn 3d": 1, "the rest": 52}, "states_at_the_fermi_level_per_eV_per_atom_of_its_element": {"Ni 3d": 0.46, "Ag 4d": 0.044, "Zn 3d": 0.007}}, "ground_state": {"method": "r²SCAN", "program": "our DFT code", "energy_above_hull_meV_per_atom": 19, "magnetic_order": "none"}, "notes_on_the_results": {"notes": ["Within 1.5 eV of the Fermi level the density of states, per eV and atom and averaged over about 0.1 eV, is highest (2.53) at −1.30 eV. It stays above half of that from −1.63 to −1.07 eV, which reaches beyond those 1.5 eV. Within 1.5 eV of the Fermi level it is lowest (0.22) at the upper end of that range.", "The rest of the states lies in shells that aren't named, such as most elements' outer s, or in no orbital, as between the atoms. At the Fermi level it is so large that the named shells are a poor description. Most metals' empty p shells aren't projected on, so their neighbours' counts and shares take in part of that weight."]}, "run_times": {"this_property": ["Our DFT code, r²SCAN single point with density of states (6 atoms, 676 k-points, 4,032-point k-mesh for the density of states): 36 s on 4 vCPUs (AMD EPYC)."]}}